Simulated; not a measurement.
{"formula": "MgGaSn", "space_group": "I4mm", "property": "Mössbauer parameters", "of": {"nucleus": "119Sn"}, "method": {"name": "r²SCAN", "program": "dft", "known_error": "In our tests its isomer shifts missed 27 measured ones by 0.12 mm/s on average, and its splittings were typically a quarter off, and too large for tin(II)."}, "notes": ["The parameters are for atoms at rest. Velocities are for the γ ray of 23.87 keV. The splitting has the sign of eQVzz, for the excited level's tabulated quadrupole moment Q of −132 mb (Stone, IAEA, INDC(NDS)-0833, 2021).", "The isomer shift is against CaSnO₃ or SnO₂, from the density at the nucleus by a straight line that is fitted to the measured shifts of 27 sites. How well it ranks similar crystals hasn't been tested.", "Spin–orbit coupling is left out, which can move the gradients at and beside Sn. In our tests it moved some heavy elements' by next to nothing, and Bi's in Bi₂Se₃ by over half.", "The remaining notes are on the crystal's structure and ground state.", "r²SCAN puts grey tin, the reference for Sn, about 0.1 eV per atom too far below white tin, the metal (against the real difference in Mehl et al., arXiv:2010.07168). So a metal's formation energy can be about 0.1 eV too high for each Sn atom, as our fit to measured intermetallics also finds, with a wide scatter. That changes its energy above the hull only where elemental Sn is a competing phase."], "caution": "The crystal's structure or ground state is in some doubt; see the notes after the results.", "structure": {"cell": {"a": 3.278, "c": 12.139}, "sites": [["Mg", "2a", 0, 0, 0], ["Ga", "2a", 0, 0, 0.3507], ["Sn", "2a", 0, 0, 0.6826]], "relaxed_in": "r²SCAN", "starting_structure": "a calculated one from the Alexandria database"}, "values": {"sites": {"Sn": {"isomer_shift_mm_per_s": 2.59, "quadrupole_splitting_mm_per_s": 0.45, "Vzz_1e21_V_per_m2": -5.46, "asymmetry": 0, "Vzz_axis": "along c"}}}, "ground_state": {"method": "r²SCAN", "program": "dft", "energy_above_hull_meV_per_atom": 182, "magnetic_order": "none"}, "notes_on_the_results": {"notes": ["By Löwdin's projections, Sn's valence shell holds 1.62 s and 2.71 p electrons, of which the p orbital along the axis of Vzz holds 1.00 electrons, and the two across it 0.85 each on average. These counts move charge from anions to cations, so they compare only between sites with like neighbours, and to about 0.03 electron. In our tests an imbalance of under 0.2 electron followed the gradient poorly. In a few test crystals an s electron was worth about +3.6 mm/s of shift, and a p electron −0.4.", "The remaining notes are on the crystal's structure and ground state.", "Another structure of this formula, one built by analogy with a form of CaGaSn, in space group P6_3/mmc, lies 74 meV per atom below the crystal."]}, "run_times": {"this_property": ["r²SCAN single point with electric field gradients (3 atoms, 15,552 k-points): 16 s on 16 vCPUs (AMD EPYC).", "r²SCAN single point with electric field gradients (3 atoms, 6,561 k-points): 35 s on 4 vCPUs (AMD EPYC).", "r²SCAN single point (3 atoms, 3,087 k-points): 14 s on 4 vCPUs (AMD EPYC).", "Together these used 7.5 vCPU-minutes."]}}